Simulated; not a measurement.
{"material": "Ba₀.₅Pb₀.₅Zr₀.₅Sn₀.₅O₃/PbZrO₃ on Ba₀.₅Pb₀.₅Zr₀.₅Sn₀.₅O₃(001)", "family": "junctions of perovskite oxides", "design": {"substrate": "Ba0.5Pb0.5Zr0.5Sn0.5O3", "face": "001", "first": "Ba0.5Pb0.5Zr0.5Sn0.5O3", "second": "PbZrO3"}, "junction": "Ba₀.₅Pb₀.₅Zr₀.₅Sn₀.₅O₃/PbZrO₃ on Ba₀.₅Pb₀.₅Zr₀.₅Sn₀.₅O₃(001)", "structure": "perovskite", "substrate": "Ba₀.₅Pb₀.₅Zr₀.₅Sn₀.₅O₃", "face": "(001)", "method": {"program": "dft", "version": "0.2.0 for most permittivities and relaxations of superlattices", "settings": "PAW at 520 eV. Each layer is relaxed in r²SCAN as a strained bulk crystal. Its band edges are those of a dielectric-dependent hybrid, which is PBE0 with its share of exact exchange set once to the inverse of the layer's electronic permittivity in r²SCAN. r²SCAN adds the shifts from a finer k-mesh and from spin–orbit coupling. The potentials at the atoms of an r²SCAN superlattice line up the two layers, whose middles are held while the interfaces relax, and the barriers are the mean of its two interfaces'."}, "check_against_measurements": {"summary": "The barrier for holes was compared with five measured junctions (Schafranek et al., 2011; Treske et al., 2015; Baniecki et al., 2017; Kim et al., 2019; Hoffmann et al., 2026), which are too few for a verdict. Two of the five are photoemission values that their authors think 0.3 and 0.4 eV too small, and two more junctions were left out since laboratories disagree. Its mean error was 0.58 eV in a value, more than the measured values' mean size of 0.34 eV, and 0.43 eV in a change between two junctions, which beats predicting no change (0.73 eV) only through one of the five. Two barriers calculated as 1.1 eV were measured as 0.16 and 0.30 eV, and one calculated as −0.54 eV as 0.15 eV. HSE06, which hadn't been chosen beforehand, did better on the same five, with 0.37 eV in a value and 0.16 eV in a change. The barrier for electrons did worse than predicting no change, with a mean error of 1.2 eV on six junctions, whose values were derived from valence offsets and gaps, or from tunnelling fits that their authors call underestimates (Kim et al., 2017 and 2019; Cho et al., 2021). Alloys and the gaps are unchecked.", "properties": {"barrier for holes": {"bar": "missed, with too few cases, an error in a change of 0.43 eV, against a bar of 0.35 and 0.73 for predicting no change, and an error in a value of 0.58 eV, against a bar of 0.17", "least_change_taken_as_resolved": "0.75 eV"}}, "failed": {"barrier for electrons": "an error in a change of 0.83 eV, against a bar of 0.13 and 0.27 for predicting no change"}}, "warnings": "An alloy is one small ordered cell, the interfaces are undoped, and the atoms don't vibrate. Whether a layer could be grown, or would relax its strain, separate or take another structure, is untested. Each bulk layer keeps a centre of inversion, so a ferroelectric is calculated unpolarised. The superlattice's free planes can polarise. In five junctions with a titanate, barring their moves in the plane changed the r²SCAN line-up by up to 0.05 eV. Relaxed in the DFT code's r²SCAN, eleven alloys' lattice constants lay from 0.1% below to 0.8% above the interpolated ones, so an alloy's strains can be out by that much. Two B cations in equal amounts are in rock-salt order, whose gap may be far from a random alloy's. The layers share an AO plane at one interface and a BO₂ plane at the other, and the barriers are the mean of the two. Those planes leave no charge even where the cations' valences differ, so any electron gas is left out.", "definitions": "The barrier for electrons is the second layer's conduction edge less the first's, and that for holes is the first's valence edge less the second's. Of the four methods, the last is the result, and the only one that the check against measurements speaks of. The substrate only sets the lattice in the plane. Strain is positive under tension, against a lattice that in an alloy is interpolated linearly between calculated ones.", "barriers_from_the_first_layer_into_the_second_eV": {"r²SCAN": {"electrons": -0.649, "holes": -0.355}, "HSE06": {"electrons": -0.719, "holes": -0.438}, "dielectric-dependent hybrid": {"electrons": -0.803, "holes": -0.578}, "that hybrid with spin–orbit coupling": {"electrons": -0.536, "holes": -0.568}}, "calculated_alignment": "straddling (type I)", "layers": [{"material": "Ba₀.₅Pb₀.₅Zr₀.₅Sn₀.₅O₃", "is_an_ordered_model_of_an_alloy": true, "strains_along_the_cell_vectors_in_the_plane_percent": [0.0, 0.0], "principal_strains_in_the_plane_percent": [0.0, 0.0], "strain_along_the_growth_percent": 0.59, "mean_bonds_A": {"Zr–O": 2.094, "Sn–O": 2.067}, "mean_B_O_B_angles_degrees": {"in the plane": 171.5, "across the plane": 166.6}, "electronic_permittivity_r2scan": 4.88, "share_of_exact_exchange": 0.205, "orbitals_of_the_edges_r2scan": {"valence": {"O 2p": 0.772, "Pb 6s": 0.211, "Pb 6p": 0.009}, "conduction": {"O 2s": 0.19, "O 2p": 0.101, "Zr 5s": 0.015, "Zr 4d": 0.197, "Sn 5s": 0.179, "Ba 5p": 0.009, "Pb 6p": 0.305}}, "gap_eV": {"r²SCAN": 4.115, "HSE06": 4.852, "dielectric-dependent hybrid": 5.198, "that hybrid with spin–orbit coupling": 4.588}, "structure_before_relaxing_A": {"symbols": ["O", "O", "O", "O", "O", "O", "O", "O", "O", "O", "O", "O", "Zr", "Sn", "Sn", "Zr", "Ba", "Pb", "Ba", "Pb"], "cell": [[5.848, 0.0, 0.0], [0.0, 5.848, 0.0], [0.0, 0.0, 8.271]], "positions": [[1.3158, 1.6082, -0.206758], [4.2398, 1.3158, 0.206758], [1.6082, 4.5322, -0.206758], [4.5322, 4.2398, 0.206758], [0.292424, 0.0, 2.06775], [2.631576, 2.924, 2.06775], [1.3158, 1.6082, 4.342258], [4.2398, 1.3158, 3.928742], [1.6082, 4.5322, 4.342258], [4.5322, 4.2398, 3.928742], [-0.292424, 0.0, 6.20325], [3.216424, 2.924, 6.20325], [0.0, 0.0, 0.0], [2.924, 2.924, 0.0], [0.0, 0.0, 4.1355], [2.924, 2.924, 4.1355], [2.924, 0.0, 2.06775], [0.0, 2.924, 2.06775], [2.924, 0.0, 6.20325], [0.0, 2.924, 6.20325]]}, "structure_after_relaxing_A": {"symbols": ["O", "O", "O", "O", "O", "O", "O", "O", "O", "O", "O", "O", "Zr", "Sn", "Sn", "Zr", "Ba", "Pb", "Ba", "Pb"], "cell": [[5.848, 0.0, 0.0], [0.0, 5.848, 0.0], [0.001291, -0.006785, 8.319861]], "positions": [[1.544287, 1.392011, 8.31525], [4.436794, 1.530986, 0.136551], [1.412498, 4.31023, 8.18331], [4.305005, 4.449204, 0.004611], [0.106023, -0.221296, 2.097145], [2.702293, 3.025268, 2.065347], [1.562364, 1.341508, 4.161436], [4.498056, 1.551239, 4.022593], [1.351235, 4.289976, 4.297268], [4.286927, 4.499707, 4.158425], [5.743268, 0.214511, 6.222716], [3.146998, 2.815947, 6.254514], [0.0, -0.0, 0.0], [2.924, 2.924, 0.0], [0.000646, -0.003392, 4.159931], [2.924646, 2.920608, 4.159931], [2.95914, 0.033283, 2.074377], [0.180317, 3.105323, 2.08484], [2.890152, -0.040067, 6.245484], [-0.179026, 2.735892, 6.235021]]}}, {"material": "PbZrO₃", "is_an_ordered_model_of_an_alloy": false, "strains_along_the_cell_vectors_in_the_plane_percent": [0.03, 0.03], "principal_strains_in_the_plane_percent": [0.03, 0.03], "strain_along_the_growth_percent": -0.14, "mean_bonds_A": {"Zr–O": 2.107}, "mean_B_O_B_angles_degrees": {"in the plane": 157.4, "across the plane": 157.4}, "electronic_permittivity_r2scan": 5.93, "share_of_exact_exchange": 0.169, "orbitals_of_the_edges_r2scan": {"valence": {"O 2p": 0.765, "Pb 6s": 0.226, "Pb 6p": 0.005}, "conduction": {"O 2s": 0.131, "O 2p": 0.056, "Zr 4s": 0.01, "Zr 5s": 0.012, "Zr 4d": 0.175, "Pb 6p": 0.616}}, "gap_eV": {"r²SCAN": 3.111, "HSE06": 3.696, "dielectric-dependent hybrid": 3.817, "that hybrid with spin–orbit coupling": 3.485}, "structure_before_relaxing_A": {"symbols": ["O", "O", "O", "O", "O", "O", "O", "O", "O", "O", "O", "O", "Zr", "Zr", "Zr", "Zr", "Pb", "Pb", "Pb", "Pb"], "cell": [[5.848, 0.0, 0.0], [0.0, 5.848, 0.0], [0.0, 0.0, 8.265304]], "positions": [[1.3158, 1.6082, -0.206645], [4.2398, 1.3158, 0.206645], [1.6082, 4.5322, -0.206645], [4.5322, 4.2398, 0.206645], [0.292383, 0.0, 2.066326], [2.631617, 2.924, 2.066326], [1.3158, 1.6082, 4.339297], [4.2398, 1.3158, 3.926007], [1.6082, 4.5322, 4.339297], [4.5322, 4.2398, 3.926007], [-0.292383, 0.0, 6.198978], [3.216383, 2.924, 6.198978], [0.0, 0.0, 0.0], [2.924, 2.924, 0.0], [0.0, 0.0, 4.132652], [2.924, 2.924, 4.132652], [2.924, 0.0, 2.066326], [0.0, 2.924, 2.066326], [2.924, 0.0, 6.198978], [0.0, 2.924, 6.198978]]}, "structure_after_relaxing_A": {"symbols": ["O", "O", "O", "O", "O", "O", "O", "O", "O", "O", "O", "O", "Zr", "Zr", "Zr", "Zr", "Pb", "Pb", "Pb", "Pb"], "cell": [[5.848, 0.0, 0.0], [0.0, 5.848, 0.0], [0.0, 0.0, 8.255794]], "positions": [[1.270977, 1.650948, 7.942329], [4.194977, 1.273052, 0.313465], [1.653023, 4.574948, 7.942329], [4.577023, 4.197052, 0.313465], [0.410736, 0.045976, 2.063948], [2.513264, 2.969976, 2.063948], [1.270977, 1.650948, 4.441362], [4.194977, 1.273052, 3.814432], [1.653023, 4.574948, 4.441362], [4.577023, 4.197052, 3.814432], [5.437264, -0.045976, 6.191845], [3.334736, 2.878024, 6.191845], [0.0, -0.0, -0.0], [2.924, 2.924, -0.0], [0.0, 0.0, 4.127897], [2.924, 2.924, 4.127897], [2.968718, -0.072265, 2.063948], [-0.044718, 2.851735, 2.063948], [2.879282, 0.072265, 6.191845], [0.044718, 2.996265, 6.191845]]}}], "superlattice": {"thicknesses_A": {"Ba₀.₅Pb₀.₅Zr₀.₅Sn₀.₅O₃": 22.9, "PbZrO₃": 26.8}, "atoms_held": [1, 3, 6, 8, 11, 14, 17, 20, 23, 26, 29, 31, 34, 36, 39, 42, 45, 48, 51, 53, 56, 59, 63, 66, 70, 73, 76, 79, 82, 85, 89, 92, 95, 98, 102, 105, 108, 111, 115, 118], "structure_before_relaxing_A": {"symbols": ["O", "O", "O", "O", "O", "O", "O", "O", "O", "O", "O", "O", "O", "O", "O", "O", "O", "O", "O", "O", "O", "O", "O", "O", "O", "O", "O", "O", "O", "O", "O", "O", "O", "Zr", "Zr", "Zr", "Sn", "Sn", "Sn", "Sn", "Sn", "Zr", "Zr", "Zr", "Ba", "Ba", "Ba", "Pb", "Pb", "Pb", "Ba", "Ba", "Pb", "Pb", "Pb", "O", "O", "O", "O", "O", "O", "O", "O", "O", "O", "O", "O", "O", "O", "O", "O", "O", "O", "O", "O", "O", "O", "O", "O", "O", "O", "O", "O", "O", "O", "O", "O", "O", "O", "O", "O", "O", "O", "O", "Zr", "Zr", "Zr", "Zr", "Zr", "Zr", "Zr", "Zr", "Zr", "Zr", "Zr", "Zr", "Zr", "Pb", "Pb", "Pb", "Pb", "Pb", "Pb", "Pb", "Pb", "Pb", "Pb", "Pb", "Pb", "Pb"], "cell": [[5.848, 0.0, 0.0], [0.0, 5.848, 0.0], [0.00355, -0.018659, 49.710948]], "positions": [[1.546546, 1.380137, 49.706337], [1.544287, 1.392011, 8.31525], [1.545578, 1.385226, 16.635111], [4.438085, 1.524201, 8.456412], [4.439376, 1.517416, 16.776273], [1.414757, 4.298356, 49.574397], [1.412498, 4.31023, 8.18331], [1.413789, 4.303445, 16.503171], [4.306296, 4.442419, 8.324472], [4.307587, 4.435634, 16.644333], [0.106023, 5.626704, 2.097145], [0.107314, 5.619919, 10.417006], [0.108605, 5.613134, 18.736867], [2.702293, 3.025268, 2.065347], [2.703584, 3.018483, 10.385208], [2.704875, 3.011698, 18.705069], [1.562364, 1.341508, 4.161436], [1.563655, 1.334723, 12.481297], [1.564946, 1.327938, 20.801158], [4.498056, 1.551239, 4.022593], [4.499347, 1.544454, 12.342454], [4.500638, 1.537669, 20.662315], [1.351235, 4.289976, 4.297268], [1.352526, 4.283191, 12.617129], [1.353817, 4.276406, 20.93699], [4.286927, 4.499707, 4.158425], [4.288218, 4.492922, 12.478286], [4.289509, 4.486137, 20.798147], [5.743268, 0.214511, 6.222716], [5.744559, 0.207726, 14.542577], [3.146998, 2.815947, 6.254514], [3.148289, 2.809162, 14.574375], [3.14958, 2.802377, 22.894236], [-0.0, -0.0, -0.0], [0.001291, 5.841215, 8.319861], [0.002582, 5.83443, 16.639722], [2.925291, 2.917215, 8.319861], [2.926582, 2.91043, 16.639722], [0.000646, 5.844608, 4.159931], [0.001937, 5.837823, 12.479792], [0.003228, 5.831038, 20.799653], [2.924646, 2.920608, 4.159931], [2.925937, 2.913823, 12.479792], [2.927228, 2.907038, 20.799653], [2.95914, 0.033283, 2.074377], [2.960431, 0.026498, 10.394238], [2.961722, 0.019713, 18.714099], [0.180317, 3.105323, 2.08484], [0.181608, 3.098538, 10.404701], [0.182899, 3.091753, 18.724562], [2.890152, 5.807933, 6.245484], [2.891443, 5.801148, 14.565345], [5.668974, 2.735892, 6.235021], [5.670265, 2.729107, 14.554882], [5.671556, 2.722322, 22.874743], [1.274527, 1.632289, 24.630101], [1.274527, 1.632289, 32.885895], [1.274527, 1.632289, 41.141689], [4.198527, 1.254393, 25.257031], [4.198527, 1.254393, 33.512825], [4.198527, 1.254393, 41.768619], [4.194977, 1.273052, 0.313465], [1.656573, 4.556289, 24.630101], [1.656573, 4.556289, 32.885895], [1.656573, 4.556289, 41.141689], [4.580573, 4.178393, 25.257031], [4.580573, 4.178393, 33.512825], [4.580573, 4.178393, 41.768619], [4.577023, 4.197052, 0.313465], [0.414286, 0.027317, 27.007514], [0.414286, 0.027317, 35.263308], [0.414286, 0.027317, 43.519102], [2.516814, 2.951317, 27.007514], [2.516814, 2.951317, 35.263308], [2.516814, 2.951317, 43.519102], [1.274527, 1.632289, 29.384928], [1.274527, 1.632289, 37.640722], [1.274527, 1.632289, 45.896516], [4.198527, 1.254393, 28.757998], [4.198527, 1.254393, 37.013792], [4.198527, 1.254393, 45.269586], [1.656573, 4.556289, 29.384928], [1.656573, 4.556289, 37.640722], [1.656573, 4.556289, 45.896516], [4.580573, 4.178393, 28.757998], [4.580573, 4.178393, 37.013792], [4.580573, 4.178393, 45.269586], [5.440814, 5.783365, 22.879617], [5.440814, 5.783365, 31.135411], [5.440814, 5.783365, 39.391205], [5.440814, 5.783365, 47.646999], [3.338286, 2.859365, 31.135411], [3.338286, 2.859365, 39.391205], [3.338286, 2.859365, 47.646999], [0.00355, 5.829341, 24.943566], [0.00355, 5.829341, 33.19936], [0.00355, 5.829341, 41.455154], [2.92755, 2.905341, 24.943566], [2.92755, 2.905341, 33.19936], [2.92755, 2.905341, 41.455154], [2.924, 2.924, 0.0], [0.00355, 5.829341, 29.071463], [0.00355, 5.829341, 37.327257], [0.00355, 5.829341, 45.583051], [2.92755, 2.905341, 29.071463], [2.92755, 2.905341, 37.327257], [2.92755, 2.905341, 45.583051], [2.972268, 5.757076, 27.007514], [2.972268, 5.757076, 35.263308], [2.972268, 5.757076, 43.519102], [5.806832, 2.833076, 27.007514], [5.806832, 2.833076, 35.263308], [5.806832, 2.833076, 43.519102], [2.882832, 0.053606, 22.879617], [2.882832, 0.053606, 31.135411], [2.882832, 0.053606, 39.391205], [2.882832, 0.053606, 47.646999], [0.048268, 2.977606, 31.135411], [0.048268, 2.977606, 39.391205], [0.048268, 2.977606, 47.646999]]}, "structure_after_relaxing_A": {"symbols": ["O", "O", "O", "O", "O", "O", "O", "O", "O", "O", "O", "O", "O", "O", "O", "O", "O", "O", "O", "O", "O", "O", "O", "O", "O", "O", "O", "O", "O", "O", "O", "O", "O", "Zr", "Zr", "Zr", "Sn", "Sn", "Sn", "Sn", "Sn", "Zr", "Zr", "Zr", "Ba", "Ba", "Ba", "Pb", "Pb", "Pb", "Ba", "Ba", "Pb", "Pb", "Pb", "O", "O", "O", "O", "O", "O", "O", "O", "O", "O", "O", "O", "O", "O", "O", "O", "O", "O", "O", "O", "O", "O", "O", "O", "O", "O", "O", "O", "O", "O", "O", "O", "O", "O", "O", "O", "O", "O", "O", "Zr", "Zr", "Zr", "Zr", "Zr", "Zr", "Zr", "Zr", "Zr", "Zr", "Zr", "Zr", "Zr", "Pb", "Pb", "Pb", "Pb", "Pb", "Pb", "Pb", "Pb", "Pb", "Pb", "Pb", "Pb", "Pb"], "cell": [[5.848, 0.0, 0.0], [0.0, 5.848, 0.0], [0.00355, -0.018659, 49.710948]], "positions": [[1.337976, 1.581102, 49.675198], [1.544287, 1.392011, 8.31525], [1.524069, 1.406076, 16.622921], [4.438085, 1.524201, 8.456412], [4.418712, 1.502997, 16.771741], [1.71947, 4.59318, 49.553465], [1.412498, 4.31023, 8.18331], [1.42834, 4.324442, 16.49026], [4.306296, 4.442419, 8.324472], [4.317343, 4.424979, 16.656733], [0.08014, 5.657084, 2.10933], [0.107314, 5.619919, 10.417006], [0.129506, 5.620926, 18.737496], [2.988949, 3.005893, 2.090443], [2.703584, 3.018483, 10.385208], [2.676347, 3.000547, 18.704464], [1.508038, 1.392354, 4.179097], [1.563655, 1.334723, 12.481297], [1.591211, 1.291683, 20.895338], [4.423003, 1.475328, 4.089355], [4.499347, 1.544454, 12.342454], [4.525269, 1.576838, 20.543173], [1.471561, 4.408124, 4.315608], [1.352526, 4.283191, 12.617129], [1.281622, 4.214972, 20.92536], [4.407534, 4.38414, 4.141815], [4.288218, 4.492922, 12.478286], [4.215584, 4.559857, 20.790417], [5.74074, 0.197266, 6.233291], [5.744559, 0.207726, 14.542577], [3.160357, 2.826446, 6.266173], [3.148289, 2.809162, 14.574375], [3.17183, 2.660746, 22.865454], [-0.024537, 0.051234, 0.016195], [0.001291, 5.841215, 8.319861], [0.001535, 5.836722, 16.637394], [2.925291, 2.917215, 8.319861], [2.9224, 2.914065, 16.637019], [-0.002754, 5.848252, 4.173609], [0.001937, 5.837823, 12.479792], [0.000192, 5.837531, 20.794527], [2.847517, 2.914996, 4.181605], [2.925937, 2.913823, 12.479792], [2.961471, 2.935091, 20.795756], [2.887607, 0.015022, 2.118101], [2.960431, 0.026498, 10.394238], [2.956679, 0.039622, 18.705062], [-0.287153, 3.118694, 2.14272], [0.181608, 3.098538, 10.404701], [0.182774, 3.090563, 18.711745], [2.897165, 5.814603, 6.257987], [2.891443, 5.801148, 14.565345], [5.614741, 2.739464, 6.238123], [5.670265, 2.729107, 14.554882], [5.861207, 2.75522, 22.837026], [1.158355, 1.72263, 24.744544], [1.274527, 1.632289, 32.885895], [1.29676, 1.616659, 41.162145], [4.124872, 1.186084, 25.158807], [4.198527, 1.254393, 33.512825], [4.215923, 1.26657, 41.732445], [4.219822, 1.278944, 0.109406], [1.673936, 4.579538, 24.691302], [1.656573, 4.556289, 32.885895], [1.673645, 4.563763, 41.138109], [4.60363, 4.136703, 25.029393], [4.580573, 4.178393, 33.512825], [4.60016, 4.165599, 41.717391], [4.669464, 4.123474, 0.14497], [0.296608, 0.158948, 26.981406], [0.414286, 0.027317, 35.263308], [0.395554, -0.184687, 43.509445], [2.545052, 2.736035, 26.992006], [2.516814, 2.951317, 35.263308], [2.609206, 3.098598, 43.515087], [1.255944, 1.62761, 29.347411], [1.274527, 1.632289, 37.640722], [1.307904, 1.605776, 45.785279], [4.174156, 1.243102, 28.783324], [4.198527, 1.254393, 37.013792], [4.2179, 1.254829, 45.375221], [1.608626, 4.518815, 29.339746], [1.656573, 4.556289, 37.640722], [1.737775, 4.607927, 45.791356], [4.53172, 4.211847, 28.820849], [4.580573, 4.178393, 37.013792], [4.646885, 4.130251, 45.342749], [5.545155, 6.063068, 22.834386], [5.436681, 5.922121, 31.13404], [5.440814, 5.783365, 39.391205], [5.619656, 5.60142, 47.645104], [3.291553, 2.75204, 31.127516], [3.338286, 2.859365, 39.391205], [3.277203, 3.107492, 47.63939], [0.032087, 5.773848, 24.913837], [0.00355, 5.829341, 33.19936], [-0.021941, 5.858183, 41.438341], [2.926987, 2.932434, 24.926112], [2.92755, 2.905341, 33.19936], [2.93525, 2.887781, 41.431615], [2.886675, 2.911979, -0.006689], [-0.003943, 5.786881, 29.083919], [0.00355, 5.829341, 37.327257], [-0.004707, 5.872414, 45.562802], [2.953253, 2.943764, 29.072782], [2.92755, 2.905341, 37.327257], [2.893943, 2.852855, 45.566051], [3.009225, 5.968374, 27.001863], [2.972268, 5.757076, 35.263308], [2.844206, 5.61417, 43.542793], [5.951722, 2.648479, 26.939076], [5.806832, 2.833076, 35.263308], [5.771259, 3.028444, 43.518226], [3.033636, 0.130641, 22.806382], [2.920676, 0.134074, 31.11537], [2.882832, 0.053606, 39.391205], [2.831917, -0.163552, 47.631522], [0.083709, 2.850097, 31.108697], [0.048268, 2.977606, 39.391205], [-0.171806, 3.157872, 47.69526]]}}, "run_times": ["r²SCAN relaxation of a strained layer in the DFT code, 4 runs (20 atoms): 61 to 248 s each on 16 vCPUs (AMD EPYC, Intel Xeon).", "r²SCAN bands and permittivity of a strained layer in the DFT code, 2 runs (20 atoms): 60 to 442 s each on 16 vCPUs (AMD EPYC, Intel Xeon).", "r²SCAN, HSE06, dielectric-dependent hybrid and spin–orbit levels of a strained layer in the DFT code, 2 runs (20 atoms): 194 to 199 s each on 16 vCPUs (AMD EPYC, Intel Xeon).", "r²SCAN relaxation of the superlattice (120 atoms): 527 s on 16 vCPUs (Intel Xeon)."]}